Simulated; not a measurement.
{"formula": "MgAg6Ge", "space_group": "P4/mmm", "property": "optical response and colour of a metal", "method": {"name": "r²SCAN", "program": "dft", "known_error": "In our tests on 21 metals, its reflectance near 633 nm missed the measured one by 4 percentage points in the median, but by 19 to 28 in copper, TiN and AuAl₂, and in an earlier test by 38 in VN."}, "notes": ["The spectrum is that of independent particles, without local fields or spin–orbit coupling. The free electrons' damping isn't calculated, but taken as 0.1 eV. The transitions between bands are smeared by 0.1 eV, and their lifetimes, which would smooth peaks and dips, are left out.", "A reflectance is a flat surface's at normal incidence, and the colour is that of its mirror reflection in daylight. They and ε are means over polarisations. The film is free-standing and has that mean ε, and the sunlight is AM1.5G. The sphere is far smaller than the wavelength, and a value for a range is a mean over photon energy. The dip is the lowest clear local minimum from 390 to 750 nm, and its place is only rough.", "r²SCAN puts the filled d bands of Ag too high, so any transitions from them begin too low, in a true metal by some tenths of an eV.", "The lowest plasmon is taken as the first energy at which ε₁ rises through zero with an ε₂ under 2, or under 5 if that zero is sharp."], "values": {"unscreened_plasma_energy_of_free_electrons_eV": 6.81, "least_unscreened_plasma_energy_over_polarisations_eV": 6.6, "polarisation_of_plasmon_and_onset": "none, as they are those of the mean ε", "lowest_plasmon_eV": null, "interband_onset_eV": null, "reflectance_percent": {"450 nm": 57, "550 nm": 80, "633 nm": 82, "650 nm": 82}, "permittivity_at_633_nm": {"ε1": -20, "ε2": 11}, "dip_in_reflectance": {"wavelength_nm": 420, "reflectance_percent": 54}, "interband_ε2": {"0.5 eV": 60, "0.75 eV": 53, "1 eV": 45, "1.25 eV": 27, "1.5 eV": 24, "2 eV": 9.3, "3 eV": 7.9, "5 eV": 3.9}, "plasmonic_quality_−ε1/ε2_at_633_nm": 1.9, "colour_CIELAB": {"L*": 91, "a*": -3, "b*": 16, "C*": 17}, "sunlight_absorbed_by_an_opaque_piece_percent": 22, "daylight_through_a_10_nm_film_percent": 37, "width_of_hyperbolic_range_eV": 0.0, "absorption_of_a_small_sphere_in_water_um2_per_um3": {"400 to 700 nm": 23, "700 to 1350 nm": 2.4}, "mean_interband_ε2_from_800_to_2500_nm": 41}, "structure": {"cell": {"a": 5.772, "c": 4.179}, "sites": [["Mg", "1a", 0, 0, 0], ["Ag", "2f", 0, 0.5, 0], ["Ag", "4k", 0.2495, 0.2495, 0.5], ["Ge", "1c", 0.5, 0.5, 0]], "relaxed_in": "r²SCAN", "starting_structure": "a calculated one from the Alexandria database"}, "ground_state": {"method": "r²SCAN", "program": "dft", "energy_above_hull_meV_per_atom": 83, "magnetic_order": "none"}, "notes_on_the_results": {"notes": ["The free electrons' plasma energy is 6.81 eV (6.6 across c and 7.2 along c). The mean ε₁ first rises through zero at 8.34 eV, but with an ε₂ of 2.0 that is too damped to count as a plasmon. With such a loss a zero counts only if its width is under a fifth of its energy, and this one's width is more than that energy. The mean ε has no plasmon up to 23 eV.", "Up to 8 eV, the mean ε₂ of the transitions between bands has a local peak of 8.1 at 3.0 eV. It is already over 1 at 0.3 eV, the lowest energy that is looked at, so no onset is given.", "At 633 nm, depending on the polarisation, it reflects 83% across c and 80% along c, a contrast of 4 points by the unrounded values.", "The absorption of a small sphere of it in water has no strong, clear peak between 0.5 and 5 eV, but rises to 109 μm² per μm³ by 5 eV. The sphere's plasmon needs ε₁ near −3.5 and a small ε₂."]}, "run_times": {"this_property": ["r²SCAN single point with independent-particle optics (8 atoms, 432 k-points, 113 bands, k·p interpolation between the k-points): 81 s on 4 vCPUs (AMD EPYC)."]}}